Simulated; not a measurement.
{"formula": "Rb4AuCl3", "space_group": "Cmmm", "property": "spin–orbit splittings at the band edges", "method": {"name": "r²SCAN with spin–orbit coupling", "program": "dft", "known_error": "In our tests on 11 semiconductors with no atom heavier than tellurium, r²SCAN's split-off energies were typically 5% under the measured ones (in Carrier and Wei, arXiv:cond-mat/0403409), while its gaps are usually too narrow, and its spin splittings have had only one test against measurement (Sakano et al., arXiv:1205.3005)."}, "notes": ["The bands, and so the gap, were made self-consistent with spin–orbit coupling, with no atom moved.", "The crystal has an inversion, which with time reversal keeps every level twofold, so no band's spins are split.", "Coordinates of k are in the reciprocal axes of the conventional cell.", "The remaining notes are on the crystal's structure and ground state.", "In our tests on compounds of Rh, Ir, Pd, Pt or Au with oxygen or a halogen, the gap in r²SCAN+rVV10 was typically 30 to 50% narrower than HSE06's, which may itself be too wide.", "With spin–orbit coupling a gap in r²SCAN+rVV10 is usually too narrow, so it needn't be nearer the real one than the gap without."], "structure": {"cell": {"a": 9.409, "b": 13.249, "c": 4.661}, "sites": [["Rb", "4g", 0.2405, 0, 0], ["Rb", "4j", 0, 0.2457, 0.5], ["Au", "2c", 0.5, 0, 0.5], ["Cl", "2d", 0, 0, 0.5], ["Cl", "4e", 0.25, 0.25, 0]], "relaxed_in": "r²SCAN+rVV10", "starting_structure": "a calculated one from the Alexandria database"}, "values": {"r²SCAN_gap_without_the_coupling_eV": 3.75, "r²SCAN_gap_with_the_coupling_eV": 3.65, "valence_top_at": "near k = (0.17, 0.33, 0.5)", "conduction_bottom_at": "zone-boundary point k = (0, 0, 0.5)", "valence_spin_splitting_meV": 0, "valence_spin_splitting_coefficient_α_eV_Å": 0, "conduction_spin_splitting_meV": 0, "conduction_spin_splitting_coefficient_α_eV_Å": 0}, "ground_state": {"method": "r²SCAN+rVV10", "program": "dft", "energy_above_hull_meV_per_atom": 39, "magnetic_order": "none"}, "notes_on_the_results": {"notes": ["Without the coupling, neither edge is a threefold level that lies clear of the other bands, so no split-off energy is given."]}, "run_times": {"this_property": ["r²SCAN single point, 2 runs (8 atoms): 9 s (32 k-points) and 18 s (128 k-points) on 4 vCPUs (Intel Xeon).", "r²SCAN single point with band energies, 3 runs (8 atoms, 32 k-points): from 17 s (bands at 79 k-points) to 22 s (bands at 42 k-points) on 4 vCPUs (Intel Xeon), summing to 58 s.", "r²SCAN+SOC single point with band energies (8 atoms, 32 k-points, with a search for the band edges over many further k-points): 5 s on 16 vCPUs (AMD EPYC).", "Together these used 7.0 vCPU-minutes."]}}